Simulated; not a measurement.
{"formula": "MnAm2SbO7", "space_group": "Imma", "property": "relaxed structure and formation energy", "method": {"name": "r²SCAN+U (U = 1.7 eV on Mn)", "program": "dft", "known_error": "On oxides and halides with a U in our tests, it missed measured formation enthalpies by 0.03 eV per atom and volumes by 1% on average."}, "notes": ["DFT took every step of the relaxation. No distortion of lower symmetry was looked for, except any that an order of spins or orbitals brings, so the crystal may be unstable against one.", "The hull is built from a list of measured and predicted phases of these elements, in the same method. Most of those were relaxed by a learned potential and then loosely by DFT, which in a few left the potential's cell as it was.", "The energies of the metals with a U, and of O₂, F₂ and Cl₂, each have a shift that is fitted to measured formation enthalpies.", "The density takes Am's mass number as 243.", "The states at the Fermi level are averaged over about 0.1 eV.", "A label such as Am1 counts that element's sites, in the structure's order.", "Our list of phases has no other structure of this formula, so none was compared.", "Nearly all the compounds of Am from which the hull is built are copies of like elements' compounds, so a missing competing phase is likelier than usual.", "A partly filled 5f shell has several states in r²SCAN, and a calculation can end in one that is up to 0.1 eV per atom above the lowest, with another gap and another ranking of the magnetic orders. In our tests against measurement, r²SCAN bound trivalent americium too weakly, by about 0.8 eV for each Am atom, and tetravalent by 0.4. So it can make americium divalent where it really isn't.", "The moments on americium are the spins alone, without the orbital moment. In trivalent americium, the usual kind, the orbital moment cancels the spin, so americium may really have no moment.", "Americium has no stable isotope, so this crystal is radioactive.", "r²SCAN puts the filled 5f levels of americium too high and the empty ones too low, which can close a gap, and then makes its magnetic order unreliable.", "r²SCAN+U can choose the wrong magnetic order, or give one to a crystal that really has none."], "caution": "Some of these results are doubtful; see the notes after them.", "structure": {"cell": {"a": 7.216, "b": 7.517, "c": 10.443}, "sites": [["Mn", "4c", 0.25, 0.25, 0.25], ["Am", "4a", 0, 0, 0], ["Am", "4d", 0.25, 0.25, 0.75], ["Sb", "4b", 0, 0, 0.5], ["O", "4e", 0, 0.25, 0.1653], ["O", "4e", 0, 0.25, 0.5705], ["O", "4e", 0, 0.25, 0.8771], ["O", "16j", 0.203, 0.0319, 0.3751]], "relaxed_in": "r²SCAN+U (U = 1.7 eV on Mn)", "before_relaxation": {"source": "a guess, made by putting other elements into another crystal's structure, with its cell estimated from like compounds, by learned potentials and a fit to DFT's volumes", "space_group": "Imma", "cell": {"a": 7.206, "b": 7.546, "c": 10.444}, "sites": [["Mn", "4c", 0.25, 0.25, 0.25], ["Am", "4a", 0, 0, 0], ["Am", "4d", 0.25, 0.25, 0.75], ["Sb", "4b", 0, 0, 0.5], ["O", "4e", 0, 0.25, 0.1726], ["O", "4e", 0, 0.25, 0.5738], ["O", "4e", 0, 0.25, 0.8778], ["O", "16j", 0.2024, 0.0355, 0.3754]]}}, "values": {"formation_energy_eV_per_atom": -2.595, "energy_above_hull_meV_per_atom": 16, "band_gap_eV": 0.0, "states_at_fermi_level_per_eV_per_atom": 0.39, "unenhanced_sommerfeld_coefficient_mJ_per_K2_per_mol_of_atoms": 0.91, "density_g_per_cm3": 9.08, "volume_Å3_per_atom": 12.88, "magnetic_order": "ferromagnetic", "kind_of_order_is_decided_in_this_method": true, "net_moment_μB_per_formula_unit": 16.0, "formation_energy_with_spin_orbit_eV_per_atom": -2.621, "band_gap_with_spin_orbit_eV": 0.0, "states_at_fermi_level_with_spin_orbit_per_eV_per_atom": 0.38, "dimensions_of_bonding": 3, "is_polar": false, "nearest_neighbours_Å": {"Sb–O": 1.98, "Mn–O": 2.01, "Am–O": 2.24}, "neighbours": {"Mn": "6 O (2 at 2.01 and 4 at 2.12 Å) [MnO₆ octahedron, angles 79 to 101°]", "Am1": "8 O (2 at 2.28, 4 at 2.52 and 2 at 2.55 Å) [distorted AmO₈ cube]", "Am2": "8 O (2 at 2.24, 4 at 2.51 and 2 at 2.60 Å, the nearest two 180° apart)", "Sb": "6 O (4 at 1.98 and 2 at 2.02 Å) [SbO₆ octahedron, angles 83 to 97°]", "O1": "2 Mn at 2.01 Å (128° apart) and 2 Am at 2.55 Å", "O2": "2 Sb at 2.02 Å (137° apart) and 2 Am at 2.60 Å", "O3": "4 Am (2 at 2.24 and 2 at 2.28 Å)", "O4": "1 Sb at 1.98 Å, 1 Mn at 2.12 Å (Sb–O–Mn 128°) and 2 Am at 2.51 and 2.52 Å"}, "shortest_distances_of_other_pairs_Å": {"Mn–Mn": 3.61, "Am–Am": 3.61, "Am–Sb": 3.61, "Mn–Am": 3.69, "Mn–Sb": 3.69, "Sb–Sb": 3.76}, "lowest_mixture_of_other_formulas": [{"formula": "Mn2Am3Sb3O14", "space_group": "R-3m", "share_of_atoms": 0.667, "formation_energy_eV_per_atom": -2.422, "structure_is_by_analogy": true}, {"formula": "Am11O20", "space_group": "P-1", "share_of_atoms": 0.157, "formation_energy_eV_per_atom": -3.272, "structure_is_by_analogy": true}, {"formula": "AmO2", "space_group": "Fm-3m", "share_of_atoms": 0.106, "formation_energy_eV_per_atom": -3.191}, {"formula": "Mn3O4", "space_group": "I4_1/amd", "share_of_atoms": 0.071, "formation_energy_eV_per_atom": -2.061}], "energy_above_that_mixture_meV_per_atom": 16}, "notes_on_the_results": {"notes": ["The values with spin–orbit coupling rest on a further run, with no atom moved and the spins started along c. All the others leave it out. With Pa to Cm we haven't tested the coupling's effect on the formation energy against measurement, and it can differ much between functionals and between programs. The coupling's change in the states at the Fermi level is only rough, above all near a band's edge, since its tetrahedra aren't corrected for the bands' curvature.", "Through its 6 O, Mn shares edges with 6 Am, and corners with 2 Mn (Mn–O–Mn 128°) and 4 Sb. Through its 8 O, Am1 shares edges with 4 Mn, 6 Am and 2 Sb. Through its 8 O, Am2 shares edges with 2 Mn, 6 Am and 4 Sb. Through its 6 O, Sb shares edges with 6 Am, and corners with 4 Mn and 2 Sb (Sb–O–Sb 137°).", "The formation energy is relative to Mn's fitted energy, distorted double hcp Am (antiferromagnetic in r²SCAN, unlike the real metal), rhombohedral Sb and O₂'s fitted energy.", "The relaxed crystal is itself among the listed phases, one built by analogy with a form of Sm₂MnSbO₇.", "Occupations of the d shells' natural orbitals, out of 1 for each spin, with U = 1.7 eV on Mn: Mn, majority 1.00 × 2, 0.99, 0.98, 0.64 and minority 0.18, 0.12, 0.05 × 2, 0.03.", "The electrons with a U may settle in several states, and this is the lowest that a search found in this cell.", "The crystal comes out as a metal with its U, which suits insulators: a U favours moments, and an order of charges or orbitals that would open a gap can be missed.", "In r²SCAN+U, opposed spins were also started from a structure in which octahedra of Mn had been given a Jahn–Teller distortion. Of those five starts, the lowest that still had large spins opposed to each other relaxes to a state that is ferrimagnetic, and lies 23 meV per Mn or Am atom above the ground state. From there, the ground state's own order relaxes to no clearly lower state.", "r²SCAN+U can leave a compound of trivalent Mn without a gap, and in another magnetic order, where the real one is an insulating antiferromagnet."]}, "run_times": {"relaxation_and_ground_state": ["r²SCAN+U single point, 5 runs (22 atoms, spin-polarised): from 42 s (3×3×3 k-mesh, light settings) to 1.7 min (4×4×4 k-mesh, light settings) on 4 vCPUs (Intel Xeon), summing to 6.1 min.", "r²SCAN+U single point, 30 runs (spin-polarised): from 19 s (22 atoms, 72 k-points, light settings) to 10 min (44 atoms, 192 k-points) on 16 vCPUs, summing to 41 min.", "r²SCAN+U search for the lowest filling of the orbitals, 2 runs (22 atoms, 2×2×2 k-mesh, spin-polarised, light settings): 31 s to 3.1 min each on 4 vCPUs (Intel Xeon).", "r²SCAN+U relaxation, 5 runs (spin-polarised): from 3.8 min (22 atoms, 5×5×5 k-mesh, 8 steps) to 35 min (22 atoms, 5×5×5 k-mesh, 17 steps) on 16 vCPUs (Intel Xeon), summing to 79 min.", "r²SCAN+U single point with band energies, 2 runs (22 atoms, 384 k-points, spin-polarised): 99 s (bands at 4 k-points) and 3.2 min (bands at 153 k-points) on 16 vCPUs (Intel Xeon).", "r²SCAN+U single point with density of states (22 atoms, 4×4×4 k-mesh, 8×8×8 k-mesh for the density of states, spin-polarised): 91 s on 16 vCPUs (Intel Xeon).", "r²SCAN+U+SOC single point with density of states (22 atoms, 4×4×4 k-mesh, 8×8×8 k-mesh for the density of states): 8.7 min on 16 vCPUs (Intel Xeon).", "Together these used 37 vCPU-hours."]}}